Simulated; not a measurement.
{"formula": "Ti2RhAl3", "space_group": "P6_3/mmc", "property": "magnetocrystalline anisotropy and orbital moments", "method": {"name": "r²SCAN with spin–orbit coupling, in the projected form, by second variation, summed by tetrahedra", "program": "dft", "known_error": "On 20 ferromagnetic metals in our tests, given their measured structures and orders, it had the measured easy direction for 16 and the anisotropy constant within a factor of two for 10, but another order can reverse its sign. r²SCAN has no unique form for spins that can tilt. On 60 random magnets with small cells, in the DFT code but with smearing, older PAW data and coarser k-meshes, the spin–orbit part in its multicollinear form, which we trust less, differed from the projected form's by a median of 21%, and had the other sign for 6. In the projected form, second variation came within 10% of self-consistent runs for 56 of the 58 of those that had both."}, "notes": ["The anisotropy field is 2K/M, the magnetic hardness is √(K/μ₀M²), and the bound on the energy product is for a coercivity as large as that field.", "The anisotropy is for 0 K, and includes the dipolar energy. We haven't tested the orbital moments against measurements.", "The remaining notes are on the crystal's structure and ground state.", "r²SCAN can give a metal moments that are too large, or that the real one lacks, and can choose the wrong order."], "structure": {"cell": {"a": 5.172, "c": 8.024}, "sites": [["Ti", "4f", "1/3", "2/3", 0.0657], ["Rh", "2a", 0, 0, 0], ["Al", "6h", 0.8312, 0.6624, 0.25]], "relaxed_in": "r²SCAN", "starting_structure": "a calculated one from the Alexandria database"}, "values": {"anisotropy_constant_MJ_per_m3": 0.18, "anisotropy_energy_meV_per_magnetic_atom": 0.053, "easy_axis": "c", "direction_is_clear_of_the_k_point_error": true, "anisotropy_field_T": 1.4, "magnetic_hardness_parameter": 1.5, "bound_on_the_energy_product_kJ_per_m3": 20, "spin_magnetisation_T": 0.32, "orbital_moments_μB": {"spins along c": {"Ti": -0.01, "Rh": 0.002}, "spins along a": {"Ti": -0.013, "Rh": 0.01}}}, "ground_state": {"method": "r²SCAN", "program": "dft", "energy_above_hull_meV_per_atom": 39, "magnetic_order": "ferromagnetic"}, "notes_on_the_results": {"notes": ["Spin–orbit coupling is added to the collinear state by second variation. In r²SCAN the spin moments within atomic spheres are Ti 0.97, Rh 0.12 μB.", "The easy axis is c. Spins at right angles to it, along a, cost 0.053 meV per magnetic atom more, so K = 0.181 MJ/m³, to within about 0.038 from the k-points and how they are summed.", "In meV per magnetic atom, the energy along a less that along c is made of +0.040 from spin–orbit coupling in second variation with smearing, +0.010 from removing the smearing and +0.002 from the dipolar fields between the atoms (without a sample's shape). Half the change in each element's spin–orbit energy is Ti +0.001, Rh +0.041, Al −0.001. That splits what two elements cause together equally between them, and would add up to the first part if second order were exact.", "Orbital moments are means over a site's atoms, projected on orthogonalised (Löwdin) atomic orbitals, in second variation, and positive where parallel to the atom's spin.", "The dipolar part is summed over the spin density of the run without spin–orbit coupling. It leaves out each atom's field on itself, taking an atom to be all the points that lie nearest to it.", "In its projected form, r²SCAN sees the spin density only along the direction that is being tested, so a tilt of the spins away from that direction has no exchange field.", "The finest k-mesh has 1,960 points. The directions' energies are summed on it by tetrahedra, which have no smearing but converge more slowly with the k-mesh. The density, the spin and orbital moments and the elements' shares have a Gaussian smearing of 0.1 eV. The PAW data and the cutoff, of 495 eV, are the defaults of the DFT code."]}, "run_times": {"this_property": ["r²SCAN single point (12 atoms, 245 k-points, spin-polarised): 21 s on 4 vCPUs (Intel Xeon).", "NumPy and SciPy, dipolar sum over the spin density: 8 s on 4 vCPUs (Intel Xeon).", "r²SCAN single point with force-theorem magnetic anisotropy, continued from the converged state (12 atoms, 245 k-points, 1,960-point k-mesh for the non-self-consistent bands, spin-polarised): 2.8 min on 4 vCPUs (Intel Xeon).", "Together these used 13 vCPU-minutes."]}}